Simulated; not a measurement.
{"formula": "RuS2", "space_group": "Pa-3", "property": "relaxed structure and ground state", "method": {"name": "optB88-vdW", "program": "VASP 6.6.1", "in_general": "The crystal is relaxed with density functional theory in VASP, a plane-wave PAW code, using optB88-vdW, a nonlocal van der Waals functional, with spin. DFT starts from a learned potential's guess (PET-MAD or PET-OMat) where that lies near the starting structure, and from the starting structure too where the guess goes far. A few collinear magnetic orders are tried wherever a moment survives, and the relaxation keeps the starting symmetry unless such an order lowers it. All this is at 0 K, for perfectly ordered crystals, without zero-point energy, spin–orbit coupling or a Hubbard U. VASP gives the energies, forces and stresses, and our own optimiser moves the atoms and the cell, with the stress corrected for the finite cutoff."}, "values": {"volume_Å3_per_atom": 15.23, "density_g_per_cm3": 6.0, "formation_energy_eV_per_atom": -0.641, "band_gap_eV": 0.54, "least_direct_gap_eV": 0.79, "magnetic_order": "none"}, "structure": {"cell": {"a": 5.675}, "sites": [["Ru", "4a", 0, 0, 0], ["S", "8c", 0.386, 0.386, 0.386]], "relaxed_in": "optB88-vdW", "starting_structure": "a measured one from the Crystallography Open Database", "before_relaxation": {"space_group": "Pa-3", "cell": {"a": 5.611}, "sites": [["Ru", "4a", 0, 0, 0], ["S", "8c", 0.3883, 0.3883, 0.3883]]}}, "measured": ["Measured at an unlisted temperature: a = 5.611 Å (Lutz et al., Acta Crystallographica C, 1990; COD 9016356). The relaxed volume is 3.5% larger. In the measured cell, the relaxed fractional coordinates put every atom within 0.03 Å of its measured place."], "notes_on_the_results": {"notes": ["Relaxed RuS₂: space group Pa-3, 12 atoms in the primitive cell, 15.23 Å³ per atom, 6.00 g/cm³", "Neighbours: Ru has 6 S at 2.37 Å [RuS₆ octahedron, angles 86 to 94°]. S has 1 S at 2.24 Å and 3 Ru at 2.37 Å.", "Formation energy: −0.641 eV per atom, from hcp Ru (space group P6_3/mmc) and orthorhombic S₈ (space group Fddd).", "Magnetism: no moments survive from a start with parallel spins.", "Band gap (optB88-vdW): 0.54 eV, indirect, from a point near k = (0.45, 0, 0) to Γ. The least direct gap is 0.79 eV, at Γ. Here k is in the reciprocal axes of the conventional cell."]}, "run_times": {"this_calculation": ["VASP, optB88-vdW single point, 3 runs (12 atoms): from 39 s (32 k-points, spin-polarised, light settings) to 52 s (128 k-points) on 16 vCPUs (AMD EPYC), summing to 2.3 min.", "The learned potential PET-OMat, finite-difference Hessian to precondition DFT's relaxation (12 atoms): 11 s on 4 vCPUs (AMD EPYC).", "VASP, optB88-vdW relaxation (12 atoms, 54 k-points, 4 steps): 2.0 min on 16 vCPUs (AMD EPYC).", "VASP, optB88-vdW single point with band energies (12 atoms, 108 k-points, bands at 94 k-points): 2.1 min on 16 vCPUs (AMD EPYC).", "Together these used 1.7 vCPU-hours."]}}